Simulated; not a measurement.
{"formula": "ZrFeRhSi2", "space_group": "I-4m2", "property": "altermagnetism and spin splitting", "method": {"name": "r²SCAN", "program": "dft", "known_error": "Its classing of a given order agreed with a second analysis for all 137 antiferromagnets in our tests, so it is as sure as the calculated order and structure."}, "notes": ["In the calculated order, spins are opposed in half of the Fe–Fe pairs at 3.87 Å and in all at 5.47 Å. The real crystal's pattern can be another.", "The remaining notes are on the crystal's structure and ground state.", "r²SCAN puts the magnetic metals Cr, Fe and Co too low in energy beside many of their compounds, so one that has been made can seem unstable, most of all where that element is among its competing phases.", "r²SCAN can give a metal moments that are too large, or that the real one lacks, and can choose the wrong order."], "caution": "The crystal's structure or ground state is in some doubt; see the notes after the results.", "structure": {"cell": {"a": 3.868, "c": 9.845}, "sites": [["Zr", "2a", 0, 0, 0], ["Fe", "2c", 0, 0.5, 0.25], ["Rh", "2d", 0, 0.5, 0.75], ["Si", "4e", 0, 0, 0.3816]], "relaxed_in": "r²SCAN", "starting_structure": "a calculated one from the Open Quantum Materials Database"}, "values": {"is_altermagnet": false, "largest_spin_moment_within_a_sphere_μB": 1.9}, "ground_state": {"method": "r²SCAN", "program": "dft", "energy_above_hull_meV_per_atom": 49, "magnetic_order": "antiferromagnetic"}, "notes_on_the_results": {"notes": ["It isn't an altermagnet, since a translation takes one spin's atoms to the other's, which makes the two spins' bands the same at every k-point. None of the orders that were searched is one.", "The remaining notes are on the crystal's structure and ground state.", "In its magnetic order, a distortion strains the crystal by up to 1.2% and shifts atoms by up to 0.06 Å, which is averaged out in the structure that is given."]}}